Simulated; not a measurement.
{"material": "amorphous SiO₂/largely crystalline HfO₂ with an oxide layer of 75% V and 25% Zr", "family": "dipole layers between amorphous silica and largely crystalline hafnia", "design": {"dopant": "Zr", "codopant": "V", "share": 75}, "added_cations_1e14_per_cm2": {"V": 5.44, "Zr": 1.81}, "method": "Learned potentials made this structure. NEP89 quenched the two films, and PET-MAD relaxed them, and then, with every mass set to 25 u, melted the middle of the stack at 5000 K, held it at 3200 K for 4.5 ps, cooled it to 1400 K in 9 ps and then to 100 K, and relaxed it. r²SCAN at 500 eV (PAW, Γ point, dipole correction) then relaxed it for up to 12 steps, towards 0.12 eV/Å. Atoms tagged 0 stayed where the potentials put them, and those tagged 2 moved as one body. The undoped stacks' and crystalline oxides' values were calculated beforehand in the DFT code, with the same PAW files. A threshold shift is the vacuum step of a blank, which is the same stack with a layer of HfO₂, less this stack's.", "check_against_measurements": "This method missed its check: for six elements, differences between mean shifts were 0.32 V off, where 0.25 was allowed and predicting no change gives 0.44. That supports a large change's direction, and not its size. The other quantities are unchecked. No measured shift was compared for V. No measured shift was compared for Zr.", "limits": "There is no silicon channel, gate metal or fixed charge, and the layer was put at the interface by hand. The potentials have no explicit long-range electrostatics. PET-MAD's energies favour large dipoles more than r²SCAN's do, so it probably exaggerates differences between layers. The slab's free faces can set its gap. The melt's height is fixed by an assumed volume for each oxide, which the added thickness mostly repeats.", "note": "This is one small glass. Its step scatters from glass to glass by 0.6 to 1.2 V, depending on the layer, so only the mean of many is a prediction. A state's shares are as the DFT code divides it among the atoms, and another division would give other shares.", "zero_of_the_shifts": "The blank only adds HfO₂ to HfO₂, which should shift nothing, yet its vacuum step lies 0.26 ± 0.05 V from that of the stack with no layer, for an unknown cause. So the zero of these shifts is unsure by about that much, and those from the blank were mostly more negative than the measured ones. This layer's mean shift is negative from the blank and positive from the stack with no layer, so the calculation doesn't show which way it moves a threshold.", "threshold_shift_of_all_cells_V": {"mean": -0.141, "standard_error": 0.065, "cells": 125, "mean_from_the_stack_with_no_layer": 0.126}, "r2SCAN": {"vacuum_step_hafnia_less_silica_eV": -1.37, "slab_gap_eV": 2.492, "highest_filled_state_shares": {"O": 0.95, "Si": 0.0, "Hf": 0.04, "V": 0.0, "Zr": 0.01}, "lowest_empty_state_shares": {"O": 0.27, "Si": 0.01, "Hf": 0.04, "V": 0.68, "Zr": 0.0}, "threshold_shift_V": -0.155, "largest_force_left_eV_per_angstrom": 0.103, "dopants": {"V": {"effective_coordination_number": 3.75, "oxygen_bond_angstrom": 1.702, "share_of_its_oxygens_on_Si": 0.19, "share_of_its_oxygens_on_Hf": 0.38}, "Zr": {"effective_coordination_number": 6.14, "oxygen_bond_angstrom": 2.147, "share_of_its_oxygens_on_Si": 0.0, "share_of_its_oxygens_on_Hf": 0.67}}, "Si_O_Si_bridges": 46, "oxygens_on_one_Si": 4, "O_O_bonds": 0}, "structure_from_the_learned_potentials": {"cell_angstrom": [10.5, 10.5, 30.0], "elements": "O Si Si O O O Si O O O O Si O Si Si O Si Si O O O Si Si O O O O O O O O O Si O O O Si Si O O O Si O O O O Si O Si O Si O O O O Si O O Si Si O O Si Si O O Si O Si O O O Hf O O Hf O O Hf O O O Hf Hf Hf O O Hf O O Hf O O Hf O O O Hf O O O O O O Hf Hf O O O O O O O O O O O Hf Hf O O O O O O Hf Hf O O Hf O O Hf Hf Hf O O O O Hf O Hf Hf Hf O O V V O O Zr O O O V O V O O O O O O V O O O Zr O V O", "tags": "110111100111101011111011101101111001010000000011000001100111110010010000122122112221122122111222111111122111211212221221112122122211222221111221111111111111111111111111111", "positions_angstrom": [[1.434, 2.619, 9.888], [1.727, 8.158, 9.497], [0.545, 3.571, 8.941], [0.754, 3.284, 12.48], [10.344, 4.561, 10.104], [9.929, 4.583, 14.338], [4.761, 2.333, 11.637], [4.433, 6.752, 5.354], [5.133, 9.379, 5.85], [7.866, 2.266, 11.95], [4.85, 5.467, 9.584], [9.338, 5.527, 10.955], [9.426, 1.913, 13.965], [8.955, 9.348, 6.99], [5.905, 10.122, 12.341], [5.259, 4.156, 5.41], [9.889, 8.146, 11.284], [7.935, 1.469, 13.367], [0.252, 9.18, 12.207], [5.153, 1.821, 10.13], [8.308, 4.764, 11.952], [8.358, 6.497, 8.244], [0.998, 10.283, 11.27], [5.707, 3.606, 12.051], [3.295, 2.986, 11.649], [4.256, 7.725, 7.791], [8.606, 6.421, 9.82], [9.732, 6.72, 12.023], [6.817, 6.023, 8.167], [2.316, 0.742, 16.281], [8.684, 9.024, 10.586], [7.436, 10.48, 12.882], [5.956, 0.519, 9.555], [9.848, 2.943, 7.966], [9.446, 10.3, 8.204], [5.033, 1.027, 12.607], [4.066, 5.213, 5.788], [1.774, 2.504, 11.491], [5.896, 3.523, 7.82], [5.955, 1.586, 5.894], [10.474, 4.151, 5.677], [6.244, 3.152, 6.274], [1.408, 8.662, 8.027], [2.59, 8.597, 5.786], [10.284, 9.016, 6.065], [8.441, 7.936, 7.564], [7.231, 3.671, 11.49], [10.264, 0.539, 10.477], [6.064, 0.06, 6.508], [7.864, 3.404, 6.088], [1.165, 8.214, 6.494], [2.559, 4.74, 5.34], [1.379, 4.453, 7.843], [7.573, 0.757, 9.591], [1.778, 0.964, 12.004], [1.242, 4.994, 6.292], [0.971, 6.608, 6.323], [2.666, 6.837, 9.528], [0.043, 3.146, 13.939], [8.951, 10.414, 9.74], [5.752, 9.875, 10.719], [7.116, 3.976, 9.912], [9.262, 3.897, 6.752], [3.867, 6.323, 8.581], [0.314, 7.674, 10.041], [5.434, 0.229, 8.008], [4.122, 8.143, 6.193], [2.111, 9.478, 10.369], [6.134, 4.733, 8.881], [9.126, 5.378, 7.394], [7.634, 10.082, 6.351], [3.843, 5.244, 7.387], [6.26, 3.642, 17.969], [5.543, 7.671, 22.843], [5.542, 10.394, 22.65], [1.968, 2.282, 19.985], [9.042, 7.67, 22.842], [7.294, 5.185, 24.605], [9.368, 5.088, 20.387], [6.999, 9.239, 20.419], [9.045, 10.394, 22.65], [0.292, 2.744, 24.655], [9.043, 3.892, 24.232], [5.023, 4.297, 20.707], [8.729, 1.21, 16.99], [3.792, 5.185, 24.605], [9.041, 2.42, 22.842], [2.011, 9.718, 20.586], [3.792, 7.993, 24.657], [7.292, 2.743, 24.66], [8.786, 10.196, 20.449], [0.591, 1.108, 20.931], [3.615, 1.3, 21.007], [9.044, 9.141, 24.233], [0.293, 7.993, 24.656], [0.294, 10.436, 24.607], [2.24, 5.917, 18.461], [2.076, 5.656, 20.436], [7.794, 2.837, 17.042], [8.415, 0.443, 18.688], [5.997, 4.882, 14.616], [2.33, 2.878, 17.997], [2.374, 0.296, 18.937], [0.292, 5.186, 24.605], [2.043, 3.891, 24.231], [3.638, 10.084, 17.348], [4.01, 6.322, 21.045], [5.665, 2.65, 19.733], [7.292, 10.434, 24.607], [3.125, 3.828, 20.693], [0.281, 6.34, 21.119], [9.044, 5.145, 22.647], [5.152, 2.52, 16.652], [2.043, 10.394, 22.65], [5.543, 5.145, 22.649], [5.543, 2.42, 22.844], [7.357, 1.152, 21.088], [5.543, 3.892, 24.232], [7.292, 6.556, 23.131], [5.594, 7.445, 18.64], [2.838, 8.654, 14.256], [10.496, 9.206, 19.882], [2.043, 2.419, 22.842], [4.741, 7.703, 15.849], [3.793, 2.744, 24.658], [3.792, 1.305, 23.133], [5.556, 7.847, 20.566], [7.293, 7.993, 24.659], [2.042, 5.145, 22.648], [2.043, 9.141, 24.232], [4.751, 4.943, 18.917], [1.173, 2.908, 15.092], [0.292, 6.555, 23.13], [5.544, 9.141, 24.233], [0.291, 1.305, 23.132], [2.042, 7.671, 22.84], [3.793, 10.435, 24.608], [6.87, 1.928, 14.518], [7.115, 6.486, 20.965], [4.106, 6.449, 17.497], [0.069, 1.772, 17.332], [7.292, 1.305, 23.133], [3.792, 6.556, 23.131], [5.493, 0.551, 20.332], [5.371, 8.859, 13.162], [9.291, 7.546, 14.817], [4.43, 4.776, 14.482], [9.817, 5.952, 15.486], [4.103, 2.94, 14.293], [3.736, 5.113, 16.02], [7.488, 6.49, 18.208], [10.442, 8.981, 16.962], [6.205, 5.479, 17.118], [0.613, 6.372, 16.43], [4.23, 7.897, 14.214], [9.551, 6.503, 18.921], [1.56, 2.172, 16.657], [8.653, 5.606, 16.571], [5.169, 0.105, 18.443], [7.703, 4.583, 19.247], [3.934, 6.236, 13.564], [2.013, 7.796, 20.033], [4.702, 0.268, 15.508], [9.038, 8.767, 16.045], [8.503, 10.313, 15.534], [7.892, 8.21, 17.13], [2.856, 8.269, 17.557], [0.853, 7.629, 18.335], [0.53, 3.966, 20.109], [5.186, 1.829, 15.125], [4.144, 9.28, 20.663]]}, "structure_after_r2SCAN": {"cell_angstrom": [10.5, 10.5, 30.0], "elements": "O Si Si O O O Si O O O O Si O Si Si O Si Si O O O Si Si O O O O O O O O O Si O O O Si Si O O O Si O O O O Si O Si O Si O O O O Si O O Si Si O O Si Si O O Si O Si O O O Hf O O Hf O O Hf O O O Hf Hf Hf O O Hf O O Hf O O Hf O O O Hf O O O O O O Hf Hf O O O O O O O O O O O Hf Hf O O O O O O Hf Hf O O Hf O O Hf Hf Hf O O O O Hf O Hf Hf Hf O O V V O O Zr O O O V O V O O O O O O V O O O Zr O V O", "tags": "110111100111101011111011101101111001010000000011000001100111110010010000122122112221122122111222111111122111211212221221112122122211222221111221111111111111111111111111111", "positions_angstrom": [[1.45, 2.609, 9.858], [1.732, 8.156, 9.494], [0.545, 3.571, 8.941], [0.769, 3.279, 12.415], [10.35, 4.559, 10.1], [9.977, 4.626, 14.22], [4.783, 2.314, 11.614], [4.433, 6.752, 5.354], [5.133, 9.379, 5.85], [7.912, 2.258, 11.906], [4.853, 5.468, 9.582], [9.345, 5.526, 10.948], [9.455, 1.946, 13.936], [8.955, 9.348, 6.99], [5.94, 10.11, 12.296], [5.259, 4.156, 5.41], [9.896, 8.145, 11.28], [7.977, 1.463, 13.324], [0.257, 9.181, 12.201], [5.171, 1.817, 10.109], [8.309, 4.764, 11.937], [8.358, 6.497, 8.244], [1.007, 10.278, 11.264], [5.736, 3.576, 12.032], [3.319, 2.969, 11.613], [4.256, 7.725, 7.791], [8.614, 6.423, 9.817], [9.749, 6.716, 12.012], [6.817, 6.023, 8.167], [2.33, 0.755, 16.174], [8.692, 9.026, 10.578], [7.471, 10.48, 12.822], [5.974, 0.52, 9.538], [9.848, 2.943, 7.966], [9.446, 10.3, 8.204], [5.056, 1.003, 12.576], [4.066, 5.213, 5.788], [1.799, 2.489, 11.455], [5.896, 3.523, 7.82], [5.955, 1.586, 5.894], [10.474, 4.151, 5.677], [6.244, 3.152, 6.274], [1.408, 8.662, 8.027], [2.59, 8.597, 5.786], [10.284, 9.016, 6.065], [8.441, 7.936, 7.564], [7.255, 3.658, 11.466], [10.271, 0.542, 10.478], [6.064, 0.06, 6.508], [7.864, 3.404, 6.088], [1.165, 8.214, 6.494], [2.559, 4.74, 5.34], [1.379, 4.453, 7.843], [7.586, 0.769, 9.576], [1.796, 0.958, 11.988], [1.242, 4.994, 6.292], [0.971, 6.608, 6.323], [2.664, 6.831, 9.523], [0.078, 3.17, 13.877], [8.959, 10.417, 9.74], [5.776, 9.864, 10.681], [7.128, 3.972, 9.895], [9.262, 3.897, 6.752], [3.867, 6.323, 8.581], [0.319, 7.679, 10.035], [5.434, 0.229, 8.008], [4.122, 8.143, 6.193], [2.12, 9.475, 10.365], [6.134, 4.733, 8.881], [9.126, 5.378, 7.394], [7.634, 10.082, 6.351], [3.843, 5.244, 7.387], [6.329, 3.648, 17.853], [5.615, 7.678, 22.717], [5.614, 10.401, 22.524], [2.032, 2.307, 19.861], [9.115, 7.678, 22.716], [7.367, 5.192, 24.478], [9.442, 5.11, 20.244], [7.07, 9.268, 20.276], [9.117, 10.401, 22.524], [0.364, 2.751, 24.528], [9.115, 3.899, 24.105], [5.094, 4.316, 20.582], [8.814, 1.259, 16.868], [3.864, 5.192, 24.479], [9.113, 2.427, 22.716], [2.097, 9.739, 20.472], [3.864, 8.0, 24.531], [7.364, 2.75, 24.534], [8.859, 10.218, 20.318], [0.662, 1.128, 20.811], [3.679, 1.296, 20.878], [9.116, 9.148, 24.107], [0.365, 8.0, 24.53], [0.366, 10.442, 24.481], [2.304, 5.936, 18.341], [2.148, 5.682, 20.307], [7.866, 2.874, 16.926], [8.514, 0.459, 18.549], [6.032, 4.828, 14.525], [2.441, 2.911, 17.886], [2.427, 0.313, 18.818], [0.364, 5.192, 24.479], [2.115, 3.898, 24.105], [3.675, 10.11, 17.246], [4.09, 6.337, 20.918], [5.732, 2.663, 19.618], [7.365, 10.441, 24.481], [3.196, 3.843, 20.561], [0.346, 6.359, 20.988], [9.116, 5.152, 22.521], [5.195, 2.517, 16.568], [2.116, 10.401, 22.524], [5.615, 5.152, 22.522], [5.615, 2.427, 22.718], [7.444, 1.176, 20.953], [5.615, 3.898, 24.106], [7.364, 6.563, 23.005], [5.666, 7.454, 18.515], [2.866, 8.573, 14.132], [10.572, 9.227, 19.756], [2.115, 2.426, 22.716], [4.798, 7.64, 15.706], [3.865, 2.751, 24.531], [3.864, 1.312, 23.007], [5.638, 7.859, 20.435], [7.365, 8.0, 24.532], [2.114, 5.152, 22.522], [2.115, 9.148, 24.106], [4.826, 4.954, 18.799], [1.223, 2.952, 15.016], [0.364, 6.562, 23.004], [5.616, 9.148, 24.107], [0.363, 1.312, 23.006], [2.114, 7.678, 22.714], [3.865, 10.442, 24.482], [6.899, 1.917, 14.466], [7.19, 6.506, 20.848], [4.174, 6.44, 17.375], [0.133, 1.852, 17.284], [7.364, 1.312, 23.007], [3.864, 6.563, 23.004], [5.566, 0.564, 20.205], [5.412, 8.824, 13.082], [9.378, 7.623, 14.684], [4.46, 4.747, 14.399], [9.884, 6.012, 15.337], [4.117, 2.909, 14.218], [3.772, 5.054, 15.942], [7.556, 6.512, 18.051], [10.53, 9.024, 16.855], [6.265, 5.48, 16.989], [0.676, 6.412, 16.292], [4.269, 7.834, 14.086], [9.627, 6.52, 18.775], [1.625, 2.207, 16.57], [8.71, 5.663, 16.409], [5.225, 0.119, 18.324], [7.773, 4.622, 19.106], [3.967, 6.17, 13.432], [2.08, 7.815, 19.912], [4.72, 0.25, 15.426], [9.123, 8.816, 15.935], [8.591, 10.355, 15.413], [7.965, 8.251, 17.01], [2.935, 8.28, 17.43], [0.92, 7.665, 18.218], [0.604, 3.986, 19.975], [5.208, 1.814, 15.049], [4.22, 9.288, 20.533]]}, "run_times": ["melt and quench of 2 cells with the learned potential PET-MAD, 64 runs (171 atoms): 2,370 to 6,006 s each on 4 vCPUs (AMD EPYC, Intel Xeon).", "r²SCAN relaxation, 128 runs (171 atoms): 114 to 1,258 s each on 16 vCPUs (AMD EPYC, Intel Xeon).", "HSE06 single point, 3 runs (171 atoms): 1,173 to 1,382 s each on 16 vCPUs (Intel Xeon)."]}